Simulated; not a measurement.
{"formula": "AgCuS", "space_group": "Pnma", "property": "infrared spectrum", "method": {"name": "r²SCAN, from the harmonic vibrations at Γ and the Born charges", "program": "dft", "known_error": "In our tests of r²SCAN on 200 measured infrared and Raman lines of 41 crystals, half of the frequencies were within 1.6% and nine in ten within 7%, soft ones worst, but no intensity was compared with a measurement."}, "notes": ["By symmetry, the optical modes are 6Ag + 3B1g + 6B2g + 3B3g, seen in Raman spectra alone; 5B1u + 2B2u + 5B3u, seen in infrared spectra alone; and 3Au, seen in neither.", "Only a few kinds of bond are examined in naming a mode's motion, so it may also stretch others.", "The lines are at their harmonic, transverse frequencies. Stability away from Γ wasn't calculated. Intensities are areas, averaged over directions and for a mole of the formula as it's written. A relative one has the largest as 100, and is null where symmetry forbids the line. Brackets give the direction of the field that is absorbed. Only the main shares of the kinetic energy are given.", "The remaining notes are on the crystal's structure and ground state.", "A measured crystal that otherwise matches it is reported with a distortion to a lower symmetry, which the calculated one lacks.", "r²SCAN puts Cu's and Ag's filled d levels too high, so such a compound's gap is typically 0.6 to 1.1 eV too narrow, and can close."], "structure": {"cell": {"a": 8.156, "b": 3.98, "c": 6.577}, "sites": [["Ag", "4c", 0.0127, 0.25, 0.1787], ["Cu", "4c", 0.24, 0.25, 0.8015], ["S", "4c", 0.2268, 0.25, 0.4519]], "relaxed_in": "r²SCAN", "starting_structure": "a measured one from the Crystallography Open Database"}, "values": {"infrared_active_lines": 12, "strongest_line_cm-1": 262, "its_intensity_km_per_mol": 126, "total_intensity_km_per_mol": 333, "highest_polar_longitudinal_frequency_cm-1": 337, "lines": [{"frequency_cm-1": 31, "symmetry": "B3u (∥ a)", "relative_intensity": 2, "raman_active": false, "kinetic_energy": "Ag 95%"}, {"frequency_cm-1": 31, "symmetry": "Au", "relative_intensity": null, "raman_active": false, "kinetic_energy": "Ag 77%, Cu 17%"}, {"frequency_cm-1": 40, "symmetry": "Ag", "relative_intensity": null, "raman_active": true, "kinetic_energy": "Ag 93%"}, {"frequency_cm-1": 45, "symmetry": "B1u (∥ c)", "relative_intensity": 12, "raman_active": false, "kinetic_energy": "Ag 63%, Cu 27%"}, {"frequency_cm-1": 47, "symmetry": "B1g", "relative_intensity": null, "raman_active": true, "kinetic_energy": "Ag 62%, Cu 29%"}, {"frequency_cm-1": 48, "symmetry": "B3g", "relative_intensity": null, "raman_active": true, "kinetic_energy": "Cu 54%, S 28%, Ag 19%"}, {"frequency_cm-1": 54, "symmetry": "Ag", "relative_intensity": null, "raman_active": true, "kinetic_energy": "Ag 52%, Cu 33%, S 15%"}, {"frequency_cm-1": 55, "symmetry": "B2g", "relative_intensity": null, "raman_active": true, "kinetic_energy": "Ag 98%"}, {"frequency_cm-1": 55, "symmetry": "B1g", "relative_intensity": null, "raman_active": true, "kinetic_energy": "Cu 43%, Ag 38%, S 19%"}, {"frequency_cm-1": 57, "symmetry": "B3g", "relative_intensity": null, "raman_active": true, "kinetic_energy": "Ag 81%"}, {"frequency_cm-1": 59, "symmetry": "B2u (∥ b)", "relative_intensity": 7, "raman_active": false, "kinetic_energy": "Ag 47%, Cu 33%, S 20%"}, {"frequency_cm-1": 63, "symmetry": "Au", "relative_intensity": null, "raman_active": false, "kinetic_energy": "Cu 55%, Ag 23%, S 22%"}, {"frequency_cm-1": 70, "symmetry": "Ag", "relative_intensity": null, "raman_active": true, "kinetic_energy": "Cu 76%, S 20%"}, {"frequency_cm-1": 80, "symmetry": "B1u (∥ c)", "relative_intensity": 0, "raman_active": false, "kinetic_energy": "Cu 99%"}, {"frequency_cm-1": 81, "symmetry": "B2g", "relative_intensity": null, "raman_active": true, "kinetic_energy": "Cu 94%"}, {"frequency_cm-1": 100, "symmetry": "Ag", "relative_intensity": null, "raman_active": true, "kinetic_energy": "Cu 64%, Ag 26%"}, {"frequency_cm-1": 100, "symmetry": "B3u (∥ a)", "relative_intensity": 0, "raman_active": false, "kinetic_energy": "Cu 70%, Ag 22%"}, {"frequency_cm-1": 123, "symmetry": "B2g", "relative_intensity": null, "raman_active": true, "kinetic_energy": "Ag 58%, Cu 38%"}, {"frequency_cm-1": 138, "symmetry": "B1u (∥ c)", "relative_intensity": 6, "raman_active": false, "kinetic_energy": "Ag 70%, Cu 26%"}, {"frequency_cm-1": 142, "symmetry": "B3u (∥ a)", "relative_intensity": 0, "raman_active": false, "kinetic_energy": "Cu 94%"}, {"frequency_cm-1": 147, "symmetry": "B2g", "relative_intensity": null, "raman_active": true, "kinetic_energy": "Cu 62%, Ag 34%"}, {"frequency_cm-1": 208, "symmetry": "B1u (∥ c)", "relative_intensity": 26, "raman_active": false, "kinetic_energy": "S 96%"}, {"frequency_cm-1": 252, "symmetry": "Ag", "relative_intensity": null, "raman_active": true, "kinetic_energy": "S 79%, Cu 20%", "motion": "stretches Cu–S"}, {"frequency_cm-1": 256, "symmetry": "B2g", "relative_intensity": null, "raman_active": true, "kinetic_energy": "S 96%"}, {"frequency_cm-1": 262, "symmetry": "B1u (∥ c)", "relative_intensity": 100, "raman_active": false, "kinetic_energy": "S 73%", "motion": "stretches Cu–S"}, {"frequency_cm-1": 266, "symmetry": "Ag", "relative_intensity": null, "raman_active": true, "kinetic_energy": "S 76%, Ag 24%"}, {"frequency_cm-1": 267, "symmetry": "B3u (∥ a)", "relative_intensity": 43, "raman_active": false, "kinetic_energy": "S 76%, Ag 23%"}, {"frequency_cm-1": 288, "symmetry": "B2u (∥ b)", "relative_intensity": 68, "raman_active": false, "kinetic_energy": "S 64%, Cu 36%", "motion": "stretches Cu–S"}, {"frequency_cm-1": 291, "symmetry": "B3g", "relative_intensity": null, "raman_active": true, "kinetic_energy": "S 65%, Cu 35%", "motion": "stretches Cu–S"}, {"frequency_cm-1": 319, "symmetry": "Au", "relative_intensity": null, "raman_active": false, "kinetic_energy": "S 72%, Cu 28%", "motion": "stretches Cu–S"}, {"frequency_cm-1": 325, "symmetry": "B1g", "relative_intensity": null, "raman_active": true, "kinetic_energy": "S 71%, Cu 28%", "motion": "stretches Cu–S"}, {"frequency_cm-1": 337, "symmetry": "B3u (∥ a)", "relative_intensity": 0, "raman_active": false, "kinetic_energy": "S 97%", "motion": "stretches Cu–S"}, {"frequency_cm-1": 343, "symmetry": "B2g", "relative_intensity": null, "raman_active": true, "kinetic_energy": "S 94%", "motion": "stretches Cu–S"}]}, "ground_state": {"method": "r²SCAN", "program": "dft", "energy_above_hull_meV_per_atom": 17, "magnetic_order": "none"}, "notes_on_the_results": {"notes": ["The Born charges, as means over directions and each element's atoms, are 0.96 for Ag, 0.71 for Cu and −1.66 for S. A line's dipole needn't follow from the mean Born charges, since their principal values run from 0.61 to 1.33 for Ag, from 0.02 to 1.12 for Cu and from −2.22 to −1.19 for S.", "The remaining notes are on the crystal's structure and ground state.", "The crystal's relaxation began in space group Pmc2_1 with 12 atoms in the primitive cell, and ended within 0.03 Å of the higher symmetry of space group Pnma."]}, "run_times": {"this_property": ["r²SCAN DFPT Γ-point phonons, permittivity and Born charges with their ground state (12 atoms, 200 k-points, further k-points of its own for the field's response): 2.9 min on 16 vCPUs (AMD EPYC)."]}}